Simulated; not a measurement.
{"formula": "Mn2AuN", "space_group": "P2_1/m", "property": "altermagnetism and spin splitting", "method": {"name": "r²SCAN", "program": "dft", "known_error": "Its classing of a given order agreed with a second analysis for all 137 antiferromagnets in our tests, so it is as sure as the calculated order and structure."}, "notes": ["The values leave out spin–orbit coupling.", "The remaining notes are on the crystal's structure and ground state.", "r²SCAN can give a metal moments that are too large, or that the real one lacks, and can choose the wrong order.", "r²SCAN's large moments on Mn made several metals' volumes over 5% too large in our tests."], "values": {"is_altermagnet": false, "largest_spin_moment_within_a_sphere_μB": 3.54}, "structure": {"cell": {"a": 2.983, "b": 4.099, "c": 8.53, "beta": 93.53}, "sites": [["Mn", "2e", 0.2294, 0.25, 0.2403], ["Mn", "2e", 0.2434, 0.25, 0.5794], ["Au", "2e", 0.2437, 0.25, 0.9063], ["N", "2e", 0.7362, 0.25, 0.408]], "relaxed_in": "r²SCAN", "starting_structure": "a calculated one from the Alexandria database"}, "ground_state": {"method": "r²SCAN", "program": "dft", "energy_above_hull_meV_per_atom": 28, "magnetic_order": "antiferromagnetic"}, "notes_on_the_results": {"notes": ["In the calculated order, spins are opposed in all of the Mn2–Mn2 pairs at 2.81 Å and in all of the Mn1–Mn2 pairs at 2.89 Å. An element's sites are numbered as they come in the structure. The real crystal's pattern can be another.", "It isn't an altermagnet, since a translation takes one spin's atoms to the other's, which makes the two spins' bands the same at every k-point. None of the orders that were searched is one.", "The remaining notes are on the crystal's structure and ground state.", "The crystal's relaxation began in space group Pmmn with 8 atoms in the primitive cell, and didn't keep that symmetry."]}}